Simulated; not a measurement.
{"series": "Atoms on a site of Zr, beside an adatom of H, in monolayer ZrS₂", "what_changes": "what is put in", "about": "These values are gathered from the members' own records, and the series may have further members that aren't given here. A pair of members is compared in the methods that have both. The methods disagree on it if two put it in opposite orders, each by more than any stated margin, and it's otherwise too close to tell if one is within that margin. Signs are counted likewise. A percentage is null where the mean size is within the margin. Agreement between methods doesn't show that they're right.", "quantities": [{"quantity": "the neutral defect's formation energy, with every element from its own phase, in eV", "methods_and_checks": ["Plane-wave DFT, of single defects or pairs in free-standing monolayers, in cells of 72 to 252 sites at Γ, with no spin–orbit coupling. Each charge's lowest shape and spin was searched for, and charged cells are corrected to a lone defect. HSE06, r²SCAN+rVV10 and rev-vdW-DF2 are relaxed on their own lattices. The screened hybrid, whose exact exchange follows the sheet's screening, is a single point on HSE06's structure. X_Y is X on a site of Y, v a vacancy, ad an adatom and i an interstitial. The levels missed their lab check, by about 15% of the gap against 12 that were measured on substrates, and ordered those no better than chance. HSE06's type of doping was right in 24 of 26 cases. No formation energy was checked against a measurement."], "members": [{"member": "v_Zr–H_ad", "HSE06": 7.63, "r²SCAN+rVV10": 7.62, "rev-vdW-DF2": 6.95}, {"member": "Nb_Zr–H_ad", "HSE06": 2.72, "r²SCAN+rVV10": 2.84, "rev-vdW-DF2": 2.7}, {"member": "Ta_Zr–H_ad", "HSE06": 2.82, "r²SCAN+rVV10": 2.91, "rev-vdW-DF2": 2.68}, {"member": "Re_Zr–H_ad", "note": "Its reservoir is a metal that HSE06 suits poorly.", "HSE06": 5.03, "r²SCAN+rVV10": 5.31, "rev-vdW-DF2": 4.99}], "agreement": {"margin": 0.1, "all methods": {"on_each_member's_sign": {"agree": 4, "disagree": 0}, "on_each_pair's_order": {"agree": 5, "disagree": 0, "too_close_to_tell": 1}}, "r²SCAN+rVV10 against HSE06": {"on_each_member's_sign": {"agree": 4, "disagree": 0}, "on_each_pair's_order": {"agree": 5, "disagree": 0, "too_close_to_tell": 1}, "mean_difference": 0.12, "mean_absolute_difference_as_percent_of_the_mean_size": 2.7, "mean_absolute_difference_in_changes_between_members_as_percent_of_their_mean_size": 5.3}, "rev-vdW-DF2 against HSE06": {"on_each_member's_sign": {"agree": 4, "disagree": 0}, "on_each_pair's_order": {"agree": 5, "disagree": 0, "too_close_to_tell": 1}, "mean_difference": -0.22, "mean_absolute_difference_as_percent_of_the_mean_size": 4.8, "mean_absolute_difference_in_changes_between_members_as_percent_of_their_mean_size": 12.3}}}, {"quantity": "the (+1/0) level, in eV above the middle of each method's own gap", "methods_and_checks": ["Plane-wave DFT, of single defects or pairs in free-standing monolayers, in cells of 72 to 252 sites at Γ, with no spin–orbit coupling. Each charge's lowest shape and spin was searched for, and charged cells are corrected to a lone defect. HSE06, r²SCAN+rVV10 and rev-vdW-DF2 are relaxed on their own lattices. The screened hybrid, whose exact exchange follows the sheet's screening, is a single point on HSE06's structure. X_Y is X on a site of Y, v a vacancy, ad an adatom and i an interstitial. The levels missed their lab check, by about 15% of the gap against 12 that were measured on substrates, and ordered those no better than chance. HSE06's type of doping was right in 24 of 26 cases. No formation energy was checked against a measurement."], "members": [{"member": "v_Zr–H_ad", "note": "HSE06's gap is 2.05 eV. At the charge +1, r²SCAN+rVV10 has another shape or spin than HSE06, and rev-vdW-DF2 starts from that. In HSE06 the charge 0 is never the lowest (negative U).", "HSE06": 0.55, "screened hybrid": 0.4, "r²SCAN+rVV10": 0.33, "rev-vdW-DF2": 0.29}, {"member": "Nb_Zr–H_ad", "note": "HSE06's gap is 2.05 eV.", "HSE06": 0.35, "screened hybrid": 0.31, "r²SCAN+rVV10": 0.31, "rev-vdW-DF2": 0.27}, {"member": "Ta_Zr–H_ad", "note": "HSE06's gap is 2.05 eV.", "HSE06": 0.44, "screened hybrid": 0.38, "r²SCAN+rVV10": 0.39, "rev-vdW-DF2": 0.39}, {"member": "Re_Zr–H_ad", "note": "HSE06's gap is 2.05 eV.", "HSE06": 0.31, "screened hybrid": 0.29, "r²SCAN+rVV10": 0.24, "rev-vdW-DF2": -0.02}], "agreement": {"margin": 0.1, "all methods": {"on_each_member's_sign": {"agree": 3, "disagree": 0, "too_close_to_tell": 1}, "on_each_pair's_order": {"agree": 0, "disagree": 0, "too_close_to_tell": 6}}, "screened hybrid against HSE06": {"on_each_member's_sign": {"agree": 4, "disagree": 0}, "on_each_pair's_order": {"agree": 1, "disagree": 0, "too_close_to_tell": 5}, "mean_difference": -0.0675, "mean_absolute_difference_as_percent_of_the_mean_size": 16.4, "mean_absolute_difference_in_changes_between_members_as_percent_of_their_mean_size": 50.6}, "r²SCAN+rVV10 against HSE06": {"on_each_member's_sign": {"agree": 4, "disagree": 0}, "on_each_pair's_order": {"agree": 1, "disagree": 0, "too_close_to_tell": 5}, "mean_difference": -0.095, "mean_absolute_difference_as_percent_of_the_mean_size": 23.0, "mean_absolute_difference_in_changes_between_members_as_percent_of_their_mean_size": 69.1}, "rev-vdW-DF2 against HSE06": {"on_each_member's_sign": {"agree": 3, "disagree": 0, "too_close_to_tell": 1}, "on_each_pair's_order": {"agree": 2, "disagree": 0, "too_close_to_tell": 4}, "mean_difference": -0.18, "mean_absolute_difference_as_percent_of_the_mean_size": 43.6, "mean_absolute_difference_in_changes_between_members_as_percent_of_their_mean_size": 125.9}}}, {"quantity": "the (0/-1) level, in eV above the middle of each method's own gap", "methods_and_checks": ["Plane-wave DFT, of single defects or pairs in free-standing monolayers, in cells of 72 to 252 sites at Γ, with no spin–orbit coupling. Each charge's lowest shape and spin was searched for, and charged cells are corrected to a lone defect. HSE06, r²SCAN+rVV10 and rev-vdW-DF2 are relaxed on their own lattices. The screened hybrid, whose exact exchange follows the sheet's screening, is a single point on HSE06's structure. X_Y is X on a site of Y, v a vacancy, ad an adatom and i an interstitial. The levels missed their lab check, by about 15% of the gap against 12 that were measured on substrates, and ordered those no better than chance. HSE06's type of doping was right in 24 of 26 cases. No formation energy was checked against a measurement."], "members": [{"member": "v_Zr–H_ad", "note": "HSE06's gap is 2.05 eV. In HSE06 the charge 0 is never the lowest (negative U).", "HSE06": -0.39, "screened hybrid": -0.41, "r²SCAN+rVV10": -0.38, "rev-vdW-DF2": -0.34}, {"member": "Nb_Zr–H_ad", "note": "HSE06's gap is 2.05 eV.", "HSE06": 0.92, "screened hybrid": 0.88, "r²SCAN+rVV10": 0.78, "rev-vdW-DF2": 0.61}, {"member": "Ta_Zr–H_ad", "note": "HSE06's gap is 2.05 eV. The defect overlaps its images, so this value depends on the cell's size. In r²SCAN+rVV10 it moves by +0.19 eV from Γ to the zone's boundary. At the charge -1, r²SCAN+rVV10 has another shape or spin than HSE06, and rev-vdW-DF2 starts from that. At the charge -1 the carrier is lower when spread over the cell in r²SCAN+rVV10, where a higher state that holds it is counted. At the charge -1 the same atoms were 0.2 eV lower as another defect, in r²SCAN+rVV10's rough search, which isn't counted.", "HSE06": 1.11, "screened hybrid": 1.08, "r²SCAN+rVV10": 0.97}, {"member": "Re_Zr–H_ad", "note": "HSE06's gap is 2.05 eV.", "HSE06": 0.69, "screened hybrid": 0.66, "r²SCAN+rVV10": 0.6, "rev-vdW-DF2": 0.36}], "agreement": {"margin": 0.1, "all methods": {"on_each_member's_sign": {"agree": 4, "disagree": 0}, "on_each_pair's_order": {"agree": 6, "disagree": 0}}, "screened hybrid against HSE06": {"on_each_member's_sign": {"agree": 4, "disagree": 0}, "on_each_pair's_order": {"agree": 6, "disagree": 0}, "mean_difference": -0.03, "mean_absolute_difference_as_percent_of_the_mean_size": 3.9, "mean_absolute_difference_in_changes_between_members_as_percent_of_their_mean_size": 1.3}, "r²SCAN+rVV10 against HSE06": {"on_each_member's_sign": {"agree": 4, "disagree": 0}, "on_each_pair's_order": {"agree": 6, "disagree": 0}, "mean_difference": -0.09, "mean_absolute_difference_as_percent_of_the_mean_size": 12.2, "mean_absolute_difference_in_changes_between_members_as_percent_of_their_mean_size": 10.6}, "rev-vdW-DF2 against HSE06": {"on_each_member's_sign": {"agree": 3, "disagree": 0}, "on_each_pair's_order": {"agree": 3, "disagree": 0}, "mean_difference": -0.197, "mean_absolute_difference_as_percent_of_the_mean_size": 34.5, "mean_absolute_difference_in_changes_between_members_as_percent_of_their_mean_size": 29.0}}}]}